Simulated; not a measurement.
{"formula": "C13H18N2O6", "space_group": "P-1", "property": "relaxed structure and formation energy", "method": {"name": "r²SCAN+rVV10", "program": "dft", "known_error": "On molecular and organic crystals with hydrogen in our tests, none with a Hubbard U, it put 14 formation energies 0.1 eV per atom below their measured enthalpies, and made volumes 5% too small, on average. Its competing phases and elements may have used any of our builds. Put on one zero, their energies agreed within 0.13 meV per atom in nine of ten, but about one magnetic run in fifty ended in another state."}, "notes": ["The hull is built from a list of measured and predicted phases of these elements, in the same method. Most of those were relaxed by a learned potential and then loosely by DFT, which in a few left the potential's cell as it was.", "The formation energy leaves out zero-point energy, which matters with so much hydrogen, and in our tests those of compounds rich in N–H bonds lay 0.06 to 0.19 eV per atom below their measured enthalpies.", "The cohesive energy is relative to free atoms, and not to free molecules.", "An organic compound can lie far above the hull and still keep, since its bonds change only over high barriers.", "The groups are judged by their atoms' distances, and leave out bonds to metals.", "A label such as C1 counts that element's sites, in the structure's order.", "The formation energy is relative to graphite, H₂ molecules, O₂ molecules and N₂ molecules.", "Our list of phases has no other structure of this formula, so none was compared.", "In a crystal of molecules, the gap in r²SCAN+rVV10 was typically 35 to 45% narrower than by G₀W₀ in our tests."], "structure": {"cell": {"a": 6.295, "b": 6.484, "c": 16.368, "alpha": 96.99, "beta": 98.12, "gamma": 91.09}, "sites": [["C", "2i", 0.0275, 0.4955, 0.1614], ["C", "2i", 0.0381, 0.1929, 0.9029], ["C", "2i", 0.135, 0.6521, 0.1185], ["C", "2i", 0.1644, 0.3242, 0.6321], ["C", "2i", 0.197, 0.5032, 0.5969], ["C", "2i", 0.25, 0.3055, 0.8953], ["C", "2i", 0.3413, 0.2203, 0.6678], ["C", "2i", 0.3368, 0.6166, 0.8265], ["C", "2i", 0.4053, 0.5822, 0.596], ["C", "2i", 0.4087, 0.7736, 0.9033], ["C", "2i", 0.4197, 0.5234, 0.369], ["C", "2i", 0.4438, 0.7679, 0.5572], ["C", "2i", 0.4502, 0.702, 0.3335], ["H", "2i", 0.0034, 0.262, 0.632], ["H", "2i", 0.0144, 0.0524, 0.8583], ["H", "2i", 0.0378, 0.1479, 0.9647], ["H", "2i", 0.0611, 0.5841, 0.5695], ["H", "2i", 0.0866, 0.182, 0.2644], ["H", "2i", 0.1646, 0.0023, 0.6978], ["H", "2i", 0.1756, 0.1151, 0.3514], ["H", "2i", 0.1879, 0.5696, 0.0629], ["H", "2i", 0.2781, 0.7228, 0.1582], ["H", "2i", 0.2632, 0.702, 0.7768], ["H", "2i", 0.2584, 0.465, 0.3708], ["H", "2i", 0.3342, 0.3774, 0.9556], ["H", "2i", 0.3168, 0.9702, 0.4925], ["H", "2i", 0.3026, 0.1827, 0.1359], ["H", "2i", 0.3601, 0.2038, 0.8653], ["H", "2i", 0.3159, 0.7865, 0.3069], ["H", "2i", 0.3506, 0.0157, 0.0463], ["H", "2i", 0.4738, 0.5388, 0.8042], ["O", "2i", 0.0765, 0.0725, 0.3003], ["O", "2i", 0.1176, 0.3527, 0.195], ["O", "2i", 0.2724, 0.8479, 0.5196], ["O", "2i", 0.2906, 0.8083, 0.9574], ["O", "2i", 0.3198, 0.0481, 0.7035], ["O", "2i", 0.3725, 0.1556, 0.4417], ["N", "2i", 0.1827, 0.4677, 0.8436], ["N", "2i", 0.4014, 0.1299, 0.0945]], "relaxed_in": "r²SCAN+rVV10", "before_relaxation": {"source": "a measured one from the Crystallography Open Database", "space_group": "P-1", "cell": {"a": 6.421, "b": 6.606, "c": 16.59, "alpha": 96.2, "beta": 96.76, "gamma": 90.86}, "sites": [["C", "2i", 0.0206, 0.4874, 0.1602], ["C", "2i", 0.0449, 0.2022, 0.9012], ["C", "2i", 0.1271, 0.6495, 0.1206], ["C", "2i", 0.1616, 0.3318, 0.6315], ["C", "2i", 0.1962, 0.5089, 0.5964], ["C", "2i", 0.2512, 0.3155, 0.8948], ["C", "2i", 0.3323, 0.2288, 0.6666], ["C", "2i", 0.3371, 0.6297, 0.829], ["C", "2i", 0.4002, 0.5849, 0.5959], ["C", "2i", 0.4093, 0.7791, 0.9048], ["C", "2i", 0.431, 0.5189, 0.3691], ["C", "2i", 0.4417, 0.7693, 0.5571], ["C", "2i", 0.4637, 0.6958, 0.3339], ["H", "2i", 0.0226, 0.2807, 0.6318], ["H", "2i", 0.0285, 0.0761, 0.8627], ["H", "2i", 0.0404, 0.1658, 0.9574], ["H", "2i", 0.0805, 0.5788, 0.5725], ["H", "2i", 0.086, 0.169, 0.2692], ["H", "2i", 0.166, 0.024, 0.6968], ["H", "2i", 0.17, 0.107, 0.3461], ["H", "2i", 0.1852, 0.5893, 0.0711], ["H", "2i", 0.2423, 0.7192, 0.159], ["H", "2i", 0.2735, 0.7061, 0.7845], ["H", "2i", 0.292, 0.4678, 0.3694], ["H", "2i", 0.3213, 0.3686, 0.9495], ["H", "2i", 0.321, 0.959, 0.4944], ["H", "2i", 0.324, 0.169, 0.1311], ["H", "2i", 0.3481, 0.2252, 0.8666], ["H", "2i", 0.3477, 0.7655, 0.3101], ["H", "2i", 0.359, 0.037, 0.0534], ["H", "2i", 0.4599, 0.5584, 0.81], ["O", "2i", 0.0853, 0.0685, 0.3011], ["O", "2i", 0.1101, 0.3471, 0.1932], ["O", "2i", 0.2744, 0.847, 0.519], ["O", "2i", 0.2951, 0.8123, 0.9591], ["O", "2i", 0.3087, 0.0559, 0.7018], ["O", "2i", 0.3798, 0.1553, 0.4411], ["N", "2i", 0.186, 0.4821, 0.8468], ["N", "2i", 0.4041, 0.129, 0.0949]]}}, "values": {"formation_energy_eV_per_atom": -0.442, "energy_above_hull_meV_per_atom": 129, "cohesive_energy_eV_per_atom": 4.77, "band_gap_eV": 3.29, "gap_is_direct": true, "least_direct_gap_eV": 3.29, "density_g_per_cm3": 1.51, "volume_Å3_per_atom": 8.41, "magnetic_order": "none", "covalent_groups_of_non_metals_per_formula_unit": {"C6H10N2O2": 1, "C7H6O3": 1, "H2O": 1}, "dimensions_of_bonding": 0, "is_polar": false, "nearest_neighbours_Å": {"H–O": 0.98, "H–N": 1.02, "C–H": 1.08, "C–O": 1.24, "C–N": 1.33, "C–C": 1.38}, "neighbours": {"C1 and C10": "1 O at 1.24 Å, 1 N at 1.33 to 1.34 Å (O–C–N 124 to 125°) and 1 C at 1.50 to 1.53 Å", "C2 and C3": "2 H at 1.09 to 1.10 Å (107 to 108° apart) and 2 C at 1.50 to 1.54 Å (C–C–C 105°)", "C4, C5, C11 and C13": "1 H at 1.08 Å and 2 C at 1.38 to 1.41 Å (C–C–C 120 to 121°)", "C6 and C8": "2 H at 1.09 to 1.10 Å (107 to 108° apart), 1 N at 1.44 to 1.46 Å and 1 C at 1.53 to 1.54 Å (N–C–C 104 to 111°)", "C7": "1 O at 1.34 Å and 2 C at 1.40 and 1.41 Å", "C9": "3 C (2 at 1.40 and 1 at 1.46 Å)", "C12": "2 O at 1.25 and 1.31 Å (122° apart) and 1 C at 1.46 Å", "H1, H2, H3, H4, H8, H9, H10, H11, H12, H15, H16 and H18": "1 C at 1.08 to 1.10 Å", "H5, H6 and H13": "1 O at 0.98 to 1.01 Å, facing 1 O at 1.59 to 1.71 Å (O–H···O 173 to 175°)", "H7": "1 O at 0.98 Å, facing 1 O at 1.78 Å (O–H···O 171°)", "H14 and H17": "1 N at 1.02 Å, facing 1 O at 1.85 to 1.90 Å (N–H···O 162 to 174°)", "O1": "2 H at 0.98 Å (106° apart)", "O2, O4 and O6": "1 C at 1.24 to 1.25 Å", "O3 and O5": "1 H at 1.00 to 1.01 Å and 1 C at 1.31 to 1.34 Å", "N1": "3 C (1 at 1.34, 1 at 1.44 and 1 at 1.46 Å)", "N2": "2 H at 1.02 Å (121° apart) and 1 C at 1.33 Å"}, "lowest_mixture_of_other_formulas": [{"formula": "NH3·H2O", "space_group": "Pbca", "share_of_atoms": 0.359, "formation_energy_eV_per_atom": -0.675}, {"formula": "C", "share_of_atoms": 0.333}, {"formula": "H2O", "space_group": "R-3", "share_of_atoms": 0.308, "formation_energy_eV_per_atom": -1.067, "structure_is_from": "the Materials Project"}], "energy_above_that_mixture_meV_per_atom": 129}, "measured": ["Measured at 110 K: a = 6.421 Å, b = 6.606 Å, c = 16.590 Å, α = 96.20°, β = 96.76° and γ = 90.86° (Aitipamula et al., CrystEngComm, 2012; COD 7207675). The relaxed volume is 5.5% smaller. In the measured cell, the relaxed fractional coordinates put every atom but H within 0.11 Å of its measured place, and every H within 0.26 Å. A measured place of H is often rough, above all where it was found with X-rays, which hardly see H and put it too near the atom that it is bonded to."], "notes_on_the_results": {"notes": ["DFT reaches this structure both by itself and after a learned potential has taken the relaxation's first steps. No distortion of lower symmetry was looked for, except any that an order of spins or orbitals brings, so the crystal may be unstable against one.", "Its volume ends 6% smaller than in the measured structure from which it began. The calculation leaves out thermal and zero-point expansion.", "The strongest bonds, judged by their lengths, form separate C₆H₁₀O₂N₂, C₇H₆O₃ and H₂O groups, and the shortest contact between those is H–O at 1.59 Å. Between atoms other than H it is O–O at 2.59 Å.", "No moments survive from a start with parallel spins.", "The band gap is direct, at a point near k = (0.17, 0.01, −0.51). The valence bands are as high at Γ, to within 0.01 eV. The conduction bands are as low at the zone-boundary point k = (0.5, 0, −0.5), to within 0.01 eV. Here k is in the reciprocal axes of the conventional cell."]}, "run_times": {"relaxation_and_ground_state": ["The learned potential PET-MAD, first guess at the structure, which DFT may not use (78 atoms): 57 s on 4 vCPUs (AMD EPYC).", "r²SCAN+rVV10 single point, 2 runs (78 atoms, 16 k-points, spin-polarised): 16 to 19 s each on 16 vCPUs (AMD EPYC).", "r²SCAN+rVV10 relaxation, 4 runs (78 atoms): from 20 s (12 k-points, 8 steps) to 46 s (16 k-points, 14 steps) on 16 vCPUs (AMD EPYC), summing to 1.9 min.", "r²SCAN+rVV10 single point with band energies, 2 runs (78 atoms, 18 k-points): 15 s (bands at 37 k-points) and 28 s (bands at 82 k-points) on 16 vCPUs (AMD EPYC).", "Together these used 54 vCPU-minutes."]}}